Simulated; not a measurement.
{"formula": "Li2TeO4", "space_group": "P4_122", "property": "relaxed structure and formation energy", "method": {"name": "r²SCAN", "program": "dft", "known_error": "On oxides and halides in our tests, it missed measured formation enthalpies by 0.07 eV per atom and volumes by 1% on average. Its competing phases and elements may have used one too. Put on one zero, their energies agreed within 0.13 meV per atom in nine of ten, but about one magnetic run in fifty ended in another state."}, "notes": ["A learned potential took the relaxation's first steps, and DFT finished it. No distortion of lower symmetry was looked for, except any that an order of spins or orbitals brings, so the crystal may be unstable against one.", "The values with spin–orbit coupling rest on a further run, with no atom moved. All the others leave it out.", "The hull is built from a list of measured and predicted phases of these elements, in the same method. Most of those were relaxed by a learned potential and then loosely by DFT, which in a few left the potential's cell as it was.", "A label such as Li1 counts that element's sites, in the structure's order.", "The formation energy is relative to bcc Li, trigonal Te and O₂ molecules.", "The gap in r²SCAN is typically 20 to 30% too narrow, by our tests."], "structure": {"cell": {"a": 6.036, "c": 8.305}, "sites": [["Li", "4a", 0, 0.2076, 0], ["Li", "4c", 0.2455, 0.2455, 0.375], ["Te", "4b", 0.5, 0.2299, 0], ["O", "8d", 0.0309, 0.2683, 0.7446], ["O", "8d", 0.2751, 0.4808, 0.9841]], "relaxed_in": "r²SCAN", "before_relaxation": {"source": "a calculated one from the Materials Project", "space_group": "P4_122", "cell": {"a": 6.026, "c": 8.253}, "sites": [["Li", "4a", 0, 0.2064, 0], ["Li", "4c", 0.246, 0.246, 0.375], ["Te", "4b", 0.5, 0.2294, 0], ["O", "8d", 0.0298, 0.2682, 0.7448], ["O", "8d", 0.2752, 0.4801, 0.985]]}}, "values": {"formation_energy_eV_per_atom": -1.68, "energy_above_hull_meV_per_atom": 0, "cohesive_energy_eV_per_atom": 4.08, "band_gap_eV": 3.26, "gap_is_direct": true, "least_direct_gap_eV": 3.26, "density_g_per_cm3": 4.51, "volume_Å3_per_atom": 10.81, "magnetic_order": "none", "formation_energy_with_spin_orbit_eV_per_atom": -1.67, "band_gap_with_spin_orbit_eV": 3.27, "least_direct_gap_with_spin_orbit_eV": 3.27, "dimensions_of_bonding": 3, "is_polar": false, "nearest_neighbours_Å": {"Te–O": 1.84, "Li–O": 1.94}, "neighbours": {"Li1": "6 O (2 at 1.94, 2 at 2.16 and 2 at 2.34 Å) [LiO₆ octahedron, uneven bonds, angles 76 to 113°]", "Li2": "4 O (2 at 1.95 and 2 at 2.03 Å) [LiO₄ tetrahedron, angles 101 to 113°]", "Te": "6 O (2 at 1.84, 2 at 1.97 and 2 at 2.04 Å) [TeO₆ octahedron, uneven bonds, angles 78 to 99°]", "O1": "1 Te at 1.84 Å and 3 Li (1 at 1.94, 1 at 1.95 and 1 at 2.16 Å)", "O2": "2 Te at 1.97 and 2.04 Å and 2 Li at 2.03 and 2.34 Å"}, "shortest_distances_of_other_pairs_Å": {"Li–Li": 2.73}, "lowest_mixture_of_other_formulas": [{"formula": "Li4TeO5", "space_group": "P-1", "share_of_atoms": 0.714, "formation_energy_eV_per_atom": -1.907, "structure_is_from": "the Materials Project"}, {"formula": "TeO3", "space_group": "R-3c", "share_of_atoms": 0.286, "formation_energy_eV_per_atom": -0.932, "structure_is_from": "the Materials Project"}], "energy_above_that_mixture_meV_per_atom": -51}, "measured": ["Measured: density 4.48 g/cm³ (tetragonal, distorted inverse spinel, measured density).", "Measured: volume 10.82 Å³/atom (diffraction)."], "notes_on_the_results": {"notes": ["Through its 6 O, Li1 shares edges with 2 Li and 4 Te, and corners with 6 Li (Li–O–Li 115 to 118°). Through its 4 O, Li2 shares corners with 6 Li (Li–O–Li 115 to 118°) and 6 Te. Through its 6 O, Te shares edges with 4 Li and 2 Te, and corners with 6 Li.", "Another structure of this formula, one built by analogy with a form of Na₂TeO₄, in space group Pbcn, lies 8 meV per atom above the crystal.", "The relaxed crystal is itself among the listed phases, one from the Materials Project, and the Materials Project or the COD lists a sample in its space group.", "No moments survive from a start with parallel spins.", "The band gap is direct, at Γ. The valence bands are as high at a point near k = (0, 0, 0.33), to within 0.01 eV. Here k is in the reciprocal axes of the conventional cell."]}, "run_times": {"relaxation_and_ground_state": ["r²SCAN single point, 3 runs (28 atoms): from 16 s (36 k-points) to 31 s (150 k-points) on 4 vCPUs (AMD EPYC), summing to 72 s.", "r²SCAN relaxation (28 atoms, 36 k-points, 7 steps): 13 s on 16 vCPUs (AMD EPYC).", "r²SCAN single point with band energies (28 atoms, 36 k-points, bands at 65 k-points): 15 s on 16 vCPUs (AMD EPYC).", "r²SCAN single point with band energies (28 atoms, 36 k-points, bands at 14 k-points): 20 s on 4 vCPUs (AMD EPYC).", "r²SCAN+SOC single point with band energies (28 atoms, 36 k-points, bands at 12 k-points): 32 s on 16 vCPUs (AMD EPYC).", "Together these used 22 vCPU-minutes."]}}